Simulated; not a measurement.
{"formula": "Y3Mg2Pd4", "space_group": "C2/m", "property": "relaxed structure and formation energy", "method": {"name": "r²SCAN", "program": "dft", "known_error": "On alloys and other crystals with few anions or none in our tests, it missed measured formation enthalpies by 0.05 eV per atom and volumes by 1.5% on average. Its competing phases and elements may have used any of our builds. Put on one zero, their energies agreed within 0.13 meV per atom in nine of ten, but about one magnetic run in fifty ended in another state."}, "notes": ["A learned potential took the relaxation's first steps, and DFT finished it. No distortion of lower symmetry was looked for, except any that an order of spins or orbitals brings, so the crystal may be unstable against one.", "The hull is built from a list of measured and predicted phases of these elements, in the same method. Most of those were relaxed by a learned potential and then loosely by DFT, which in a few left the potential's cell as it was.", "In our tests the cohesive energies of 22 transition metals missed by 0.4 eV per atom on average, and a compound carries its elements' errors in proportion.", "The states at the Fermi level are averaged over about 0.1 eV.", "A label such as Y1 counts that element's sites, in the structure's order.", "The formation energy is relative to hcp Y (ferromagnetic in r²SCAN, unlike the real metal; the moments lower that metal by about 40 meV per Y atom), hcp Mg and fcc Pd (ferromagnetic in r²SCAN, unlike the real metal; the moments lower that metal by about 10 meV per Pd atom).", "Our list of phases has no other structure of this formula, so none was compared."], "structure": {"cell": {"a": 9.938, "b": 4.273, "c": 9.028, "beta": 93.82}, "sites": [["Y", "2a", 0, 0, 0], ["Y", "4i", 0.3725, 0, 0.6148], ["Mg", "4i", 0.327, 0, 0.2103], ["Pd", "4i", 0.0845, 0, 0.6276], ["Pd", "4i", 0.2929, 0, 0.9105]], "relaxed_in": "r²SCAN", "before_relaxation": {"source": "a calculated one from the Alexandria database", "space_group": "C2/m", "cell": {"a": 9.982, "b": 4.304, "c": 9.062, "beta": 93.69}, "sites": [["Y", "2a", 0, 0, 0], ["Y", "4i", 0.3718, 0, 0.6135], ["Mg", "4i", 0.3275, 0, 0.2111], ["Pd", "4i", 0.0832, 0, 0.6288], ["Pd", "4i", 0.2938, 0, 0.9107]]}}, "values": {"formation_energy_eV_per_atom": -0.746, "energy_above_hull_meV_per_atom": 52, "cohesive_energy_eV_per_atom": 4.32, "band_gap_eV": 0.0, "states_at_fermi_level_per_eV_per_atom": 0.47, "unenhanced_sommerfeld_coefficient_mJ_per_K2_per_mol_of_atoms": 1.1, "density_g_per_cm3": 6.43, "volume_Å3_per_atom": 21.25, "magnetic_order": "none", "dimensions_of_bonding": 3, "is_polar": false, "nearest_neighbours_Å": {"Mg–Pd": 2.65, "Y–Pd": 2.83}, "neighbours": {"Y1": "8 Pd (4 at 3.04, 2 at 3.07 and 2 at 3.52 Å) and 4 Mg at 3.40 Å", "Y2": "6 Pd at 2.83 to 3.11 Å, 3 Mg (1 at 3.28 and 2 at 3.38 Å) and 1 Y at 3.38 Å", "Mg": "5 Pd (2 at 2.65, 2 at 2.70 and 1 at 2.71 Å) and 5 Y (1 at 3.28, 2 at 3.38 and 2 at 3.40 Å)", "Pd1": "2 Mg at 2.70 Å, 2 Pd at 2.76 and 3.18 Å and 6 Y (5 at 2.87 to 3.11 and 1 at 3.52 Å)", "Pd2": "3 Mg (2 at 2.65 and 1 at 2.71 Å), 4 Y (1 at 2.83, 2 at 3.04 and 1 at 3.07 Å) and 3 Pd (2 at 2.84 and 1 at 3.18 Å)"}, "lowest_mixture_of_other_formulas": [{"formula": "YPd", "space_group": "Cmcm", "share_of_atoms": 0.444, "formation_energy_eV_per_atom": -0.921, "structure_is_from": "the Materials Project"}, {"formula": "YMgPd", "space_group": "P-62m", "share_of_atoms": 0.333, "formation_energy_eV_per_atom": -0.688, "structure_is_from": "the Materials Project"}, {"formula": "MgPd", "space_group": "Pm-3m", "share_of_atoms": 0.222, "formation_energy_eV_per_atom": -0.717, "structure_is_from": "the Materials Project"}], "energy_above_that_mixture_meV_per_atom": 52}, "notes_on_the_results": {"notes": ["No lower state came from starting with parallel or opposed spins."]}, "run_times": {"relaxation_and_ground_state": ["The learned potential PET-MAD, first guess at the structure, which DFT may not use (9 atoms): 12 s on 4 vCPUs (Intel Xeon).", "r²SCAN single point, 3 runs (9 atoms): from 11 s (192 k-points, light settings) to 14 s (180 k-points, light settings) on 4 vCPUs (AMD EPYC), summing to 39 s.", "r²SCAN single point, 9 runs: from 8 s (9 atoms, 180 k-points, spin-polarised, light settings) to 22 s (18 atoms, 90 k-points, spin-polarised, light settings) on 16 vCPUs (AMD EPYC), summing to 1.7 min.", "r²SCAN relaxation, 2 runs (9 atoms, 5 steps): 15 s (243 k-points) and 20 s (480 k-points) on 16 vCPUs (AMD EPYC).", "r²SCAN single point with band energies (9 atoms, 240 k-points, bands at 324 k-points): 13 s on 16 vCPUs (AMD EPYC).", "Together these used 44 vCPU-minutes."]}}